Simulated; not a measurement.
{"material": "amorphous Sr₀.₈Hf₀.₂O₁.₂ on 4H-SiC", "family": "amorphous insulators on GaN and silicon carbide", "design": {"channel": "4H-SiC", "host": "Sr", "guest": "Hf", "share": 0.2, "nitrogen": 0}, "what": "band alignment of amorphous Sr₀.₈Hf₀.₂O₁.₂ on 4H-SiC(0001)", "method": "The line-up is the mean of 9 stacks in r²SCAN, and the insulator's edges are the median of 4 vibrating cells in dielectric-dependent PBE0. All were quenched with the learned potential PET-MAD. The channel's edges are HSE06's, with spin–orbit coupling. The code is our DFT code, but for the channel's lattice and spin–orbit shift and the permittivity, which are VASP's. The interfaces are abrupt, with no interlayer. A stack has a gap if r²SCAN gives it over 0.3 eV at its one k-point. The others are averaged in, and the barriers are unsound if they are the majority. VASP is version 6.6.1, in our patched build r9 for the channel, and our patched build r10 for the permittivity. Stacks and cells of the glass are tested by their structures, with limits of our own, and those that fail are left out of the means. A stack fails if no chain of bonds leads through its insulator, if it holds a molecule of N₂, or if it partly crystallised. A cell of the glass fails for either of the last two reasons, and also counts as partly crystallised if neighbouring cations' bond-order vectors q₆ overlap by over 0.5 on average. One with a bond between two anions is also run in r²SCAN on 2×2×2 k-points, and fails unless it has a gap of at least 0.5 eV there. Any that fail several tests are counted under only one. The method's own check against measurements was made without these tests. PET-MAD gives forces in two ways, as the gradient of its energy and by a quicker direct prediction, which needn't agree with it. The glass alone was quenched with the gradient. The stacks, and the glasses in the method's own check against measurements, were quenched with the direct forces. On average, the middles of the stacks' films are 81% as dense as the glass. The optical permittivity is from r²SCAN in VASP.", "check_against_measurements": {"summary": "Barriers for holes were compared with 18 photoemission values from three groups, mostly of simple oxides on GaN. A change of insulator within one group's values was 0.63 eV off, against 1.03 eV for predicting no change, but among the metal oxides alone it was hardly better than predicting no change. Barriers for electrons failed the same check (1.6 eV off, no better than no change), and oxynitrides, the interface's own dipole and the other properties are unchecked.", "properties": {"barrier for holes": {"bar": "missed, with an error in a change of 0.63 eV, where 0.5 was allowed and predicting no change gives 1.03", "least_change_taken_as_resolved": "0.65 eV"}}, "failed": {"barrier for electrons": "an error in a change of 1.63 eV, against a bar of 0.50 and 1.60 for predicting no change"}}, "known_limit": "Against 12 measured cases on GaN and SiC, ten of this method's conduction edges were within about 0.8 eV, as often high as low. MgO's was about 3 eV too low, and that of an oxide of Al and Ti 1.5 eV too high. So a change in the barrier for electrons between insulators was no better than predicting none.", "caveats": ["By our own rule, a cell is partly crystallised if its cations' strongest Bragg peak is over half a perfect crystal's. Glassy ones have 0.15 to 0.4 of it, and some lie between.", "The hybrid's gaps of these glasses can miss those of real films by about 2 eV either way. Silica's is 9.9 eV against a measured 8.9 (Afanas'ev and Stesmans, 2000), and MgO's barriers on GaN are 2.3 eV for holes and 0.1 for electrons, against a measured 1.2 and 2.8 (Supardan and colleagues, 2019)."], "percent_of_stacks_with_a_gap": 77.778, "channel_gap_ev": 3.137, "values": {"electron_barrier_ev": -0.136, "hole_barrier_ev": 1.855, "insulator_gap_ev": 4.856, "density_g_cm3": 5.081, "optical_permittivity": 3.273}, "standard_errors_of_sampling": {"electron_barrier_ev": 0.181, "hole_barrier_ev": 0.179, "insulator_gap_ev": 0.087, "density_g_cm3": 0.069, "optical_permittivity": 0.033}, "tests_of_the_structures": {"stacks": {"calculated": 10, "passed": 9, "partly_crystallised": 1}, "cells_of_the_glass": {"calculated": 6, "passed": 4, "partly_crystallised": 2}}, "definitions": "The barrier for holes is the channel's valence edge less the insulator's, and that for electrons is the insulator's conduction edge less the channel's. By our own rule, the glass's valence edge passes over one filled level for every 20 anions, which in oxides usually puts it 0.2 to 0.7 eV under the highest, and with nitrogen can put it further. Its conduction edge passes over up to as many empty levels that are spread over fewer than ten atoms.", "run_times": ["r²SCAN and HSE06 on the channel's crystal in our DFT code (8 atoms): 8 s on 16 vCPUs (Intel Xeon).", "melt and quench of the insulator on the channel with PET-MAD, 10 runs (268 atoms): 705 to 1,721 s each on 16 vCPUs (AMD EPYC, Intel Xeon).", "r²SCAN relaxation of the stack in our DFT code, 10 runs (364 atoms): 323 to 505 s each on 16 vCPUs (AMD EPYC, Intel Xeon).", "melt, quench and vibrations of the glass with PET-MAD, on its energy's gradient, 6 runs (99 atoms): 3,194 to 3,495 s each on 4 vCPUs (AMD EPYC).", "r²SCAN relaxation of the glass in our DFT code, 6 runs (99 atoms): 120 to 532 s each on 16 vCPUs (AMD EPYC).", "levels of the glass in our DFT code, once with HSE06 and twice with dielectric-dependent PBE0, 6 runs (99 atoms): 328 to 472 s each on 16 vCPUs (AMD EPYC)."]}